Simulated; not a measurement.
{"formula": "Co3Ni", "space_group": "Pmm2", "property": "optical response and colour of a metal", "method": {"name": "r²SCAN", "program": "dft", "known_error": "In our tests on 21 metals, its reflectance near 633 nm missed the measured one by 4 percentage points in the median, but by 19 to 28 in copper, TiN and AuAl₂, and in an earlier test by 38 in VN."}, "notes": ["The spectrum is that of independent particles, without local fields or spin–orbit coupling. The free electrons' damping isn't calculated, but taken as 0.1 eV. The transitions between bands are smeared by 0.1 eV, and their lifetimes, which would smooth peaks and dips, are left out.", "A reflectance is a flat surface's at normal incidence, and the colour is that of its mirror reflection in daylight. They and ε are means over polarisations. The film is free-standing and has that mean ε, and the sunlight is AM1.5G. The sphere is far smaller than the wavelength, and a value for a range is a mean over photon energy.", "These are the figures of the magnetic order that is given, and can change much with that order. The plasma energy and colour can be far off if the moments are false.", "The lowest plasmon is taken as the first energy at which ε₁ rises through zero with an ε₂ under 2, or under 5 if that zero is sharp.", "The remaining notes are on the crystal's structure and ground state.", "r²SCAN puts the magnetic metals Cr, Fe and Co too low in energy beside many of their compounds, so one that has been made can seem unstable, most of all where that element is among its competing phases.", "r²SCAN can give a metal moments that are too large, or that the real one lacks, and can choose the wrong order."], "caution": "The crystal's structure or ground state is in some doubt; see the notes after the results.", "structure": {"cell": {"a": 2.459, "b": 4.004, "c": 4.307}, "sites": [["Co", "1a", 0, 0, 0], ["Co", "1b", 0, 0.5, 0.328], ["Co", "1c", 0.5, 0, 0.5003], ["Ni", "1d", 0.5, 0.5, 0.8305]], "relaxed_in": "r²SCAN", "starting_structure": "a calculated one from the Alexandria database"}, "values": {"unscreened_plasma_energy_of_free_electrons_eV": 6.77, "least_unscreened_plasma_energy_over_polarisations_eV": 6.52, "polarisation_of_plasmon_and_onset": "none, as they are those of the mean ε", "lowest_plasmon_eV": null, "interband_onset_eV": null, "reflectance_percent": {"450 nm": 68, "550 nm": 70, "633 nm": 67, "650 nm": 67}, "permittivity_at_633_nm": {"ε1": -9.5, "ε2": 35}, "interband_ε2": {"0.5 eV": 35, "0.75 eV": 31, "1 eV": 29, "1.25 eV": 35, "1.5 eV": 39, "2 eV": 34, "3 eV": 15, "5 eV": 4.2}, "plasmonic_quality_−ε1/ε2_at_633_nm": 0.27, "colour_CIELAB": {"L*": 87, "a*": -3, "b*": 1, "C*": 3}, "sunlight_absorbed_by_an_opaque_piece_percent": 30, "daylight_through_a_10_nm_film_percent": 12, "width_of_hyperbolic_range_eV": 0.0, "absorption_of_a_small_sphere_in_water_um2_per_um3": {"400 to 700 nm": 10, "700 to 1350 nm": 3.7}, "mean_interband_ε2_from_800_to_2500_nm": 34}, "ground_state": {"method": "r²SCAN", "program": "dft", "energy_above_hull_meV_per_atom": 22, "magnetic_order": "ferromagnetic"}, "notes_on_the_results": {"notes": ["The free electrons' plasma energy is 6.77 eV (7.1 along a, 6.7 along b and 6.5 along c). The mean ε₁ first rises through zero at 6.50 eV, but with an ε₂ of 3.6 that is too damped to count as a plasmon. With such a loss a zero counts only if its width is under a fifth of its energy, and this one's width is 1.55 eV. The mean ε has no plasmon up to 24 eV.", "Up to 8 eV, the mean ε₂ of the transitions between bands has local peaks of 39 at 1.5 eV and 6.5 at 7.0 eV. It is already over 1 at 0.3 eV, the lowest energy that is looked at, so no onset is given.", "The absorption of a small sphere of it in water has no strong, clear peak between 0.5 and 5 eV, but rises to 124 μm² per μm³ by 5 eV. The sphere's plasmon needs ε₁ near −3.5 and a small ε₂.", "From 1.16 eV to 1.53 eV, ε₁ is negative for one polarisation and positive for another, and that is the widest of several such stretches. But to count as hyperbolic it has to be larger in size than ε₂ in both, and no such range is 0.05 eV wide. Within that stretch it comes nearest at 1.28 eV, where ε is −2.5 + 36i along a, −6.6 + 41i along b and 5.8 + 39i along c.", "The remaining notes are on the crystal's structure and ground state.", "The crystal lies 22 meV per atom above another structure of this formula, one from the Materials Project in space group P6_3/mmc."]}, "run_times": {"this_property": ["r²SCAN single point with independent-particle optics (4 atoms, 4,992 k-points, 2,496-point k-mesh for the optics, 75 bands, k·p interpolation between the k-points, spin-polarised): 1.9 min on 16 vCPUs (AMD EPYC)."]}}